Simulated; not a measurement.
{"formula": "GeO", "space_group": "Pca2_1", "property": "point defect", "of": {"defect": "N on O's site"}, "method": {"name": "HSE06 supercell at one k-point, with the atoms held where r²SCAN+rVV10 left them after a search in PBEsol, and corrected for its size", "program": "VASP 6.6.1, with our DFT code for the band gap and the permittivities, and pydefect 0.10.1 for the correction", "known_error": "Only two deep acceptors' levels were checked, which were 0.06 and 0.13 eV deeper than measured; it binds localised holes less deeply than our study in r²SCAN, by up to 2 eV in the widest gaps."}, "notes": ["Charges from +1 to −1 were calculated, in a supercell of 64 atoms whose images lie 10.5 Å apart. There, at one mean-value k-point, away from Γ, VASP relaxed eight defect structures with PBEsol, and then, with r²SCAN+rVV10, the best at each charge that the defect held. A relaxation stops, often at its first step in the second functional, once it is predicted to gain under 4 meV more in the first or 8 meV in the second, and that gain is counted. One that runs out of steps may have up to 50 meV left. The size correction (after Kumagai and Oba) uses a static permittivity of 8.1 to 11.7 by axis.", "Only the nearest neighbours are listed, so longer bonds may be left out.", "The remaining notes are on the crystal's structure and ground state.", "The gap in r²SCAN+rVV10 is typically 20 to 30% too narrow, by our tests."], "caution": "Some of these results are doubtful; see the notes after them.", "structure": {"cell": {"a": 5.054, "b": 5.268, "c": 4.739}, "sites": [["Ge", "4a", 0.0372, 0.22, 0], ["O", "4a", 0.1232, 0.0951, 0.369]], "relaxed_in": "r²SCAN+rVV10", "starting_structure": "a guess, made by putting other elements into another crystal's structure, and relaxing or resizing it with learned potentials"}, "values": {"host_band_gap_eV": 2.71, "stable_charges": [0, -1], "further_charges_may_be_stable": true, "transition_levels": [{"charges": "0/-1", "above_valence_band_eV": 0.38, "below_conduction_band_eV": 2.34}]}, "ground_state": {"method": "r²SCAN+rVV10", "program": "our DFT code", "energy_above_hull_meV_per_atom": 170, "magnetic_order": "none"}, "notes_on_the_results": {"notes": ["VASP then ran HSE06 on three of the defect's structures and on the perfect cell, with the atoms held. Those are the states that were stable in r²SCAN or might become so, and the hybrid hasn't tested any other charge. The valence-band top is the perfect cell's highest level, moved by r²SCAN's step from its k-point to the true top, and the gap of 2.7 eV is HSE06's by our DFT code.", "As the Fermi level rises through the gap, the defect's charge goes from 0 to −1. (0/−1) lies 0.38 eV above the valence-band top and 2.34 eV below the conduction-band bottom. No positive state was found to be stable in the gap (but no starting structure put a second hole into the first one's distortion).", "Counting from the valence-band top, the study from r²SCAN+rVV10's energies, in the same gap, has (0/−1) at 0.61 eV. That study's energy at a charge of 0 isn't plain r²SCAN's, whose self-interaction tends to spread a carrier. The trapped hole's energy is taken from its orbital, as calculated in the same structure without that carrier.", "At a charge of −1, it has 3 Ge at 1.89 Å, where O had 3 Ge at 1.92 to 1.95 Å. At a charge of 0, with one unpaired electron and 48% of the atoms' spin on one N and one Ge, it has 3 Ge at 1.87 to 1.92 Å, where O had 3 Ge at 1.92 to 1.95 Å.", "With self-interaction taken out, the study in r²SCAN traps a hole 0.61 eV from the valence-band top, at a charge of 0. Methods can differ by half an eV or more on such a carrier, even on one structure.", "HSE06 often makes so wide a gap too narrow, by a few tenths of an eV or, in the widest, by over 2 eV, so levels may lie further from one edge or both than is given, and one just inside the true gap may be missed."]}, "run_times": {"this_property": ["Our DFT code, r²SCAN single point, 2 runs (8 atoms): 8 s (96 k-points) and 16 s (300 k-points) on 4 vCPUs (AMD EPYC).", "Our DFT code, r²SCAN single point with band energies, 2 runs (8 atoms, 96 k-points): 10 s (bands at 21 k-points) and 19 s (bands at 114 k-points) on 4 vCPUs (AMD EPYC).", "Our DFT code, HSE06 single point with band energies (8 atoms, 5×5×5 k-mesh, bands at 2 k-points): 34 s on 16 vCPUs (AMD EPYC).", "Our DFT code, r²SCAN single point with band energies (8 atoms, 192 k-points, bands at 4 k-points): 9 s on 4 vCPUs (AMD EPYC).", "Our DFT code, r²SCAN DFPT Γ-point phonons, permittivity and Born charges with their ground state (8 atoms, 108 k-points, further k-points of its own for the field's response): 20 s on 16 vCPUs (AMD EPYC).", "pydefect, finite-size charge corrections, 15 runs: 2 to 4 s each on 4 vCPUs (AMD EPYC), summing to 36 s.", "Its runs, timed or not, include those on the perfect crystal, and the semilocal search for the defect's structures."]}}